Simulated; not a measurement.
{"series": "Selective deposition: a molecule's loss from a layer of each inhibitor on amorphous HfO₂ with 6.7 OH per nm², by H₂ [hydrogen]", "what_changes": "the inhibitor", "about": "These values are gathered from the members' own records, and the series may have further members that aren't given here. A pair of members is compared in the methods that have both. The methods disagree on it if two put it in opposite orders, each by more than any stated margin, and it's otherwise too close to tell if one is within that margin. Signs are counted likewise. A percentage is null where the mean size is within the margin. Agreement between methods doesn't show that they're right.", "quantities": [{"quantity": "the energy of the fastest reaction's top, from the reactants, in eV", "methods_and_checks": ["Each member is the first loss from one small, full layer, of a molecule from its better-held half (or of the nearest pairs, for a disulfide). A molecule's going back as it came is left out of the losses by heat. Which sorts were searched depends on what lies near those molecules, such as a proton of the face's, so a difference between members may be their packings' doing. A lower path, or another reaction altogether, may exist. Plane-wave PAW DFT on slabs in the DFT code. Learned potentials proposed the structures, r²SCAN+rVV10 converged them, and any other method is a single point on those. Energies have no zero-point terms. The fastest of the searched reactions is taken for each member, by transition-state theory at 250 °C and 10 Pa, so its sort can change along the series. No rate can exceed the gas's collisions with a site. A star marks what is bound to the surface, and an amorphous face is one small patch, whose sites may not be typical. A product can fall back until its by-product leaves, or until a further step uses it up, which is assumed to take a second. An H atom that splits off an arriving molecule on a metal is assumed not to return. This method's transition states missed our check against measurements: r²SCAN+rVV10 put 18 of 19, mostly of small molecules on silicon and metals, lower against the gas than experiments do, and was off by 0.38 eV on average (76% of their mean size, or 3.7 decades in a rate at 250 °C), and rev-vdW-DF2 by 0.30 eV (59%). A second check judged r²SCAN+rVV10's mean errors by pass marks that we fixed beforehand. Its measurements are mostly of small molecules, and its desorptions mostly of weakly bound ones, near 200 K. The 55 free-energy barriers to desorption from metals were 22% off, mostly too high, which passes, but is no better than guessing one value for all (rev-vdW-DF2 was 30% off, mostly too low, and misses). Without Au and Ag r²SCAN+rVV10's error is 32%, which would miss. The 31 on bare oxides and graphite were 18% off, which passes (rev-vdW-DF2 was 29% off, and misses). The 20 prefactors of desorption were 1.5 decades off, mostly too high, which only just passes, but is no better than guessing one value for all. The 16 free-energy barriers to a first reaction on metals were 26% off, mostly too low, which misses (rev-vdW-DF2 was 26% off, mostly too low, and misses). The 14 free-energy barriers to a layer's decomposition on metals were 51% off, mostly too high, which misses, and is no better than guessing one value for all (rev-vdW-DF2 was 50% off, and misses). The worst was four times too high, in a perfect layer that left its fragments no free site, and 3 more layers gave no value. The 10 chances that a precursor reacts at a collision were 4.2 decades off, too high in 8, which misses, and is no better than guessing one value for all (rev-vdW-DF2 was 4.0 decades off, too high in 8, and misses). About half of those references are our estimates from the dose that saturates a face, whereas the calculation is for its best site. The 12 chances that H₂ or CH₄ reacts at a collision with a metal were 1.6 decades off, too high in 12, which passes (rev-vdW-DF2 was 1.0 decades off, too high in 10, and passes). The 43 full layers' densities were 27% off, which misses. On metals the outcome was right for 42 of 43 molecules that react on heating, and 18 of 27 that leave whole, which misses. Another 5 of its slowest cases hadn't ended. No rate was checked for a precursor of Mo, Ru or Hf, on a native oxide, or for any precursor on a layer. These are calculated steps on ideal slabs, and no forecast of whether or where a film grows, even where the methods agree. A rule that we built on such steps called 22 of 50 published cases of selective deposition rightly (44%), where always saying “no selectivity” gets 25."], "members": [{"member": "AcOH [acetic acid]", "note": "C₂H₃O₂* + H₂ → AcOH + H*. Its top is the highest structure on the lowest way through all that DFT's search calculated, and may be no true saddle. Its top has no imaginary vibration among the atoms that were moved, so it's very flat, or needs more of the face to move. Where a top has no imaginary vibration, its softest one is taken as the reaction's. In r²SCAN+rVV10 its products lie 0.57 eV above that top, which can matter more to its rate. The layer is crowded, in that its weakest molecule gains 0.8 eV less than a lone one in r²SCAN+rVV10. Any one molecule's loss can relieve that, so a fast loss may only thin the layer. Some states of C₂H₃O₂* + H₂ → AcOH + H* were found at another of the layer's molecules than its first path, so the atoms that are listed for those may be a bystander's.", "r²SCAN+rVV10": 2.0, "rev-vdW-DF2": 1.91, "optB88-vdW": 1.95, "HSE06-D3(BJ)": 1.83, "ωB97M-V": 2.1}, {"member": "BuSH [butanethiol]", "note": "C₄H₉S* + H₂ → BuSH + H*. In r²SCAN+rVV10 its products lie 0.41 eV above that top, which can matter more to its rate. The layer is crowded, in that its weakest molecule gains 0.3 eV less than a lone one in r²SCAN+rVV10. Any one molecule's loss can relieve that, so a fast loss may only thin the layer.", "r²SCAN+rVV10": 1.83, "rev-vdW-DF2": 1.82, "optB88-vdW": 1.84, "HSE06-D3(BJ)": 1.81, "ωB97M-V": 1.86}, {"member": "EtOH [ethanol]", "note": "C₂H₅O* + H₂ → EtOH + H*. In r²SCAN+rVV10 its products lie 0.62 eV above that top, which can matter more to its rate.", "r²SCAN+rVV10": 1.03, "rev-vdW-DF2": 1.08, "optB88-vdW": 1.11, "HSE06-D3(BJ)": 1.03, "ωB97M-V": 1.11}, {"member": "Hacac [acetylacetone (enol)]", "note": "C₅H₇O₂* + H₂ → Hacac + H*. The path rises to its products with no saddle. Another proposed path, which might be lower, came to nothing in DFT. The layer is crowded, in that its weakest molecule gains 0.4 eV less than a lone one in r²SCAN+rVV10. Any one molecule's loss can relieve that, so a fast loss may only thin the layer."}, {"member": "Si(nPr)(OMe)₃ [trimethoxy(propyl)silane]", "note": "C₅H₁₃O₃Si* + H₂ → C₅H₁₄O₃Si + H*. Its top is the highest structure on the lowest way through all that DFT's search calculated, and may be no true saddle. Its top has no imaginary vibration among the atoms that were moved, so it's very flat, or needs more of the face to move. In r²SCAN+rVV10 its products lie 1.19 eV above that top, which can matter more to its rate. The layer is crowded, in that its weakest molecule gains 0.5 eV less than a lone one in r²SCAN+rVV10. Any one molecule's loss can relieve that, so a fast loss may only thin the layer.", "r²SCAN+rVV10": 1.56, "rev-vdW-DF2": 1.57, "optB88-vdW": 1.64, "HSE06-D3(BJ)": 1.5, "ωB97M-V": 1.67}, {"member": "SiMe₂(NMe₂)₂ [bis(dimethylamino)dimethylsilane]", "note": "C₄H₁₂NOSi* + H₂ → C₄H₁₃NOSi + H*. In r²SCAN+rVV10 its products lie 1.09 eV above that top, which can matter more to its rate.", "r²SCAN+rVV10": 1.4, "rev-vdW-DF2": 1.38, "optB88-vdW": 1.38, "HSE06-D3(BJ)": 1.29, "ωB97M-V": 1.42}, {"member": "SiMe₃(NMe₂) [(dimethylamino)trimethylsilane]", "note": "C₃H₉OSi* + H₂ → C₃H₁₀OSi + H*. In r²SCAN+rVV10 its products lie 0.49 eV above that top, which can matter more to its rate.", "r²SCAN+rVV10": 1.52, "rev-vdW-DF2": 1.53, "optB88-vdW": 1.58, "HSE06-D3(BJ)": 1.52, "ωB97M-V": 1.61}, {"member": "aniline", "note": "C₆H₆N* + H₂ → aniline + H*. In r²SCAN+rVV10 its products lie 0.58 eV above that top, which can matter more to its rate. The layer is crowded, in that its weakest molecule gains 0.5 eV less than a lone one in r²SCAN+rVV10. Any one molecule's loss can relieve that, so a fast loss may only thin the layer.", "r²SCAN+rVV10": 0.98, "rev-vdW-DF2": 1.0, "optB88-vdW": 1.02, "HSE06-D3(BJ)": 0.96, "ωB97M-V": 1.02}, {"member": "hexyne [3-hexyne]", "note": "C₆H₁₁O* + H₂ → C₆H₁₂O + H*. Another proposed path, which might be lower, came to nothing in DFT. In r²SCAN+rVV10 its products lie 0.76 eV above that top, which can matter more to its rate. The C₆H₁₂O that leaves is the enol. The ketone wasn't searched, and may leave sooner.", "r²SCAN+rVV10": 1.52, "rev-vdW-DF2": 1.42, "optB88-vdW": 1.48, "HSE06-D3(BJ)": 1.5, "ωB97M-V": 1.72}]}, {"quantity": "the fastest reaction's barrier from the bound molecule, in eV", "methods_and_checks": ["Each member is the first loss from one small, full layer, of a molecule from its better-held half (or of the nearest pairs, for a disulfide). A molecule's going back as it came is left out of the losses by heat. Which sorts were searched depends on what lies near those molecules, such as a proton of the face's, so a difference between members may be their packings' doing. A lower path, or another reaction altogether, may exist. Plane-wave PAW DFT on slabs in the DFT code. Learned potentials proposed the structures, r²SCAN+rVV10 converged them, and any other method is a single point on those. Energies have no zero-point terms. The fastest of the searched reactions is taken for each member, by transition-state theory at 250 °C and 10 Pa, so its sort can change along the series. No rate can exceed the gas's collisions with a site. A star marks what is bound to the surface, and an amorphous face is one small patch, whose sites may not be typical. A product can fall back until its by-product leaves, or until a further step uses it up, which is assumed to take a second. An H atom that splits off an arriving molecule on a metal is assumed not to return. This method's transition states missed our check against measurements: r²SCAN+rVV10 put 18 of 19, mostly of small molecules on silicon and metals, lower against the gas than experiments do, and was off by 0.38 eV on average (76% of their mean size, or 3.7 decades in a rate at 250 °C), and rev-vdW-DF2 by 0.30 eV (59%). A second check judged r²SCAN+rVV10's mean errors by pass marks that we fixed beforehand. Its measurements are mostly of small molecules, and its desorptions mostly of weakly bound ones, near 200 K. The 55 free-energy barriers to desorption from metals were 22% off, mostly too high, which passes, but is no better than guessing one value for all (rev-vdW-DF2 was 30% off, mostly too low, and misses). Without Au and Ag r²SCAN+rVV10's error is 32%, which would miss. The 31 on bare oxides and graphite were 18% off, which passes (rev-vdW-DF2 was 29% off, and misses). The 20 prefactors of desorption were 1.5 decades off, mostly too high, which only just passes, but is no better than guessing one value for all. The 16 free-energy barriers to a first reaction on metals were 26% off, mostly too low, which misses (rev-vdW-DF2 was 26% off, mostly too low, and misses). The 14 free-energy barriers to a layer's decomposition on metals were 51% off, mostly too high, which misses, and is no better than guessing one value for all (rev-vdW-DF2 was 50% off, and misses). The worst was four times too high, in a perfect layer that left its fragments no free site, and 3 more layers gave no value. The 10 chances that a precursor reacts at a collision were 4.2 decades off, too high in 8, which misses, and is no better than guessing one value for all (rev-vdW-DF2 was 4.0 decades off, too high in 8, and misses). About half of those references are our estimates from the dose that saturates a face, whereas the calculation is for its best site. The 12 chances that H₂ or CH₄ reacts at a collision with a metal were 1.6 decades off, too high in 12, which passes (rev-vdW-DF2 was 1.0 decades off, too high in 10, and passes). The 43 full layers' densities were 27% off, which misses. On metals the outcome was right for 42 of 43 molecules that react on heating, and 18 of 27 that leave whole, which misses. Another 5 of its slowest cases hadn't ended. No rate was checked for a precursor of Mo, Ru or Hf, on a native oxide, or for any precursor on a layer. These are calculated steps on ideal slabs, and no forecast of whether or where a film grows, even where the methods agree. A rule that we built on such steps called 22 of 50 published cases of selective deposition rightly (44%), where always saying “no selectivity” gets 25."], "members": [{"member": "AcOH [acetic acid]", "note": "C₂H₃O₂* + H₂ → AcOH + H*. Its top is the highest structure on the lowest way through all that DFT's search calculated, and may be no true saddle. Its top has no imaginary vibration among the atoms that were moved, so it's very flat, or needs more of the face to move. Where a top has no imaginary vibration, its softest one is taken as the reaction's. In r²SCAN+rVV10 its products lie 0.57 eV above that top, which can matter more to its rate. The layer is crowded, in that its weakest molecule gains 0.8 eV less than a lone one in r²SCAN+rVV10. Any one molecule's loss can relieve that, so a fast loss may only thin the layer. Some states of C₂H₃O₂* + H₂ → AcOH + H* were found at another of the layer's molecules than its first path, so the atoms that are listed for those may be a bystander's.", "r²SCAN+rVV10": 2.09, "rev-vdW-DF2": 2.01, "optB88-vdW": 2.08, "HSE06-D3(BJ)": 1.94, "ωB97M-V": 2.21}, {"member": "BuSH [butanethiol]", "note": "C₄H₉S* + H₂ → BuSH + H*. In r²SCAN+rVV10 its products lie 0.41 eV above that top, which can matter more to its rate. The layer is crowded, in that its weakest molecule gains 0.3 eV less than a lone one in r²SCAN+rVV10. Any one molecule's loss can relieve that, so a fast loss may only thin the layer.", "r²SCAN+rVV10": 1.86, "rev-vdW-DF2": 1.85, "optB88-vdW": 1.89, "HSE06-D3(BJ)": 1.83, "ωB97M-V": 1.91}, {"member": "EtOH [ethanol]", "note": "C₂H₅O* + H₂ → EtOH + H*. In r²SCAN+rVV10 its products lie 0.62 eV above that top, which can matter more to its rate.", "r²SCAN+rVV10": 1.17, "rev-vdW-DF2": 1.18, "optB88-vdW": 1.25, "HSE06-D3(BJ)": 1.16, "ωB97M-V": 1.3}, {"member": "Si(nPr)(OMe)₃ [trimethoxy(propyl)silane]", "note": "C₅H₁₃O₃Si* + H₂ → C₅H₁₄O₃Si + H*. Its top is the highest structure on the lowest way through all that DFT's search calculated, and may be no true saddle. Its top has no imaginary vibration among the atoms that were moved, so it's very flat, or needs more of the face to move. In r²SCAN+rVV10 its products lie 1.19 eV above that top, which can matter more to its rate. The layer is crowded, in that its weakest molecule gains 0.5 eV less than a lone one in r²SCAN+rVV10. Any one molecule's loss can relieve that, so a fast loss may only thin the layer.", "r²SCAN+rVV10": 1.61, "rev-vdW-DF2": 1.62, "optB88-vdW": 1.71, "HSE06-D3(BJ)": 1.56, "ωB97M-V": 1.73}, {"member": "SiMe₂(NMe₂)₂ [bis(dimethylamino)dimethylsilane]", "note": "C₄H₁₂NOSi* + H₂ → C₄H₁₃NOSi + H*. In r²SCAN+rVV10 its products lie 1.09 eV above that top, which can matter more to its rate.", "r²SCAN+rVV10": 1.45, "rev-vdW-DF2": 1.45, "optB88-vdW": 1.47, "HSE06-D3(BJ)": 1.38, "ωB97M-V": 1.49}, {"member": "SiMe₃(NMe₂) [(dimethylamino)trimethylsilane]", "note": "C₃H₉OSi* + H₂ → C₃H₁₀OSi + H*. In r²SCAN+rVV10 its products lie 0.49 eV above that top, which can matter more to its rate.", "r²SCAN+rVV10": 1.65, "rev-vdW-DF2": 1.66, "optB88-vdW": 1.75, "HSE06-D3(BJ)": 1.67, "ωB97M-V": 1.76}, {"member": "aniline", "note": "C₆H₆N* + H₂ → aniline + H*. In r²SCAN+rVV10 its products lie 0.58 eV above that top, which can matter more to its rate. The layer is crowded, in that its weakest molecule gains 0.5 eV less than a lone one in r²SCAN+rVV10. Any one molecule's loss can relieve that, so a fast loss may only thin the layer.", "r²SCAN+rVV10": 1.05, "rev-vdW-DF2": 1.01, "optB88-vdW": 1.08, "HSE06-D3(BJ)": 1.03, "ωB97M-V": 1.14}, {"member": "hexyne [3-hexyne]", "note": "C₆H₁₁O* + H₂ → C₆H₁₂O + H*. Another proposed path, which might be lower, came to nothing in DFT. In r²SCAN+rVV10 its products lie 0.76 eV above that top, which can matter more to its rate. The C₆H₁₂O that leaves is the enol. The ketone wasn't searched, and may leave sooner.", "r²SCAN+rVV10": 1.64, "rev-vdW-DF2": 1.5, "optB88-vdW": 1.59, "HSE06-D3(BJ)": 1.58, "ωB97M-V": 1.88}]}, {"quantity": "the fastest reaction's effective free-energy barrier G at 250 °C and 10 Pa, in eV, such that its rate for a site is (kT/h) exp(−G/kT)", "methods_and_checks": ["Each member is the first loss from one small, full layer, of a molecule from its better-held half (or of the nearest pairs, for a disulfide). A molecule's going back as it came is left out of the losses by heat. Which sorts were searched depends on what lies near those molecules, such as a proton of the face's, so a difference between members may be their packings' doing. A lower path, or another reaction altogether, may exist. Plane-wave PAW DFT on slabs in the DFT code. Learned potentials proposed the structures, r²SCAN+rVV10 converged them, and any other method is a single point on those. Energies have no zero-point terms. The fastest of the searched reactions is taken for each member, by transition-state theory at 250 °C and 10 Pa, so its sort can change along the series. No rate can exceed the gas's collisions with a site. A star marks what is bound to the surface, and an amorphous face is one small patch, whose sites may not be typical. A product can fall back until its by-product leaves, or until a further step uses it up, which is assumed to take a second. An H atom that splits off an arriving molecule on a metal is assumed not to return. This method's transition states missed our check against measurements: r²SCAN+rVV10 put 18 of 19, mostly of small molecules on silicon and metals, lower against the gas than experiments do, and was off by 0.38 eV on average (76% of their mean size, or 3.7 decades in a rate at 250 °C), and rev-vdW-DF2 by 0.30 eV (59%). A second check judged r²SCAN+rVV10's mean errors by pass marks that we fixed beforehand. Its measurements are mostly of small molecules, and its desorptions mostly of weakly bound ones, near 200 K. The 55 free-energy barriers to desorption from metals were 22% off, mostly too high, which passes, but is no better than guessing one value for all (rev-vdW-DF2 was 30% off, mostly too low, and misses). Without Au and Ag r²SCAN+rVV10's error is 32%, which would miss. The 31 on bare oxides and graphite were 18% off, which passes (rev-vdW-DF2 was 29% off, and misses). The 20 prefactors of desorption were 1.5 decades off, mostly too high, which only just passes, but is no better than guessing one value for all. The 16 free-energy barriers to a first reaction on metals were 26% off, mostly too low, which misses (rev-vdW-DF2 was 26% off, mostly too low, and misses). The 14 free-energy barriers to a layer's decomposition on metals were 51% off, mostly too high, which misses, and is no better than guessing one value for all (rev-vdW-DF2 was 50% off, and misses). The worst was four times too high, in a perfect layer that left its fragments no free site, and 3 more layers gave no value. The 10 chances that a precursor reacts at a collision were 4.2 decades off, too high in 8, which misses, and is no better than guessing one value for all (rev-vdW-DF2 was 4.0 decades off, too high in 8, and misses). About half of those references are our estimates from the dose that saturates a face, whereas the calculation is for its best site. The 12 chances that H₂ or CH₄ reacts at a collision with a metal were 1.6 decades off, too high in 12, which passes (rev-vdW-DF2 was 1.0 decades off, too high in 10, and passes). The 43 full layers' densities were 27% off, which misses. On metals the outcome was right for 42 of 43 molecules that react on heating, and 18 of 27 that leave whole, which misses. Another 5 of its slowest cases hadn't ended. No rate was checked for a precursor of Mo, Ru or Hf, on a native oxide, or for any precursor on a layer. These are calculated steps on ideal slabs, and no forecast of whether or where a film grows, even where the methods agree. A rule that we built on such steps called 22 of 50 published cases of selective deposition rightly (44%), where always saying “no selectivity” gets 25."], "members": [{"member": "AcOH [acetic acid]", "note": "C₂H₃O₂* + H₂ → AcOH + H*. Its top is the highest structure on the lowest way through all that DFT's search calculated, and may be no true saddle. Its top has no imaginary vibration among the atoms that were moved, so it's very flat, or needs more of the face to move. Where a top has no imaginary vibration, its softest one is taken as the reaction's. In r²SCAN+rVV10 its products lie 0.57 eV above that top, which can matter more to its rate. In r²SCAN+rVV10 that rate is 10^-17.4 s⁻¹. The layer is crowded, in that its weakest molecule gains 0.8 eV less than a lone one in r²SCAN+rVV10. Any one molecule's loss can relieve that, so a fast loss may only thin the layer. Some states of C₂H₃O₂* + H₂ → AcOH + H* were found at another of the layer's molecules than its first path, so the atoms that are listed for those may be a bystander's.", "r²SCAN+rVV10": 3.16, "rev-vdW-DF2": 3.04, "optB88-vdW": 3.12, "HSE06-D3(BJ)": 2.96, "ωB97M-V": 3.24}, {"member": "BuSH [butanethiol]", "note": "C₄H₉S* + H₂ → BuSH + H*. In r²SCAN+rVV10 its products lie 0.41 eV above that top, which can matter more to its rate. In r²SCAN+rVV10 that rate is 10^-15.2 s⁻¹. The layer is crowded, in that its weakest molecule gains 0.3 eV less than a lone one in r²SCAN+rVV10. Any one molecule's loss can relieve that, so a fast loss may only thin the layer.", "r²SCAN+rVV10": 2.93, "rev-vdW-DF2": 2.91, "optB88-vdW": 2.95, "HSE06-D3(BJ)": 2.92, "ωB97M-V": 2.95}, {"member": "EtOH [ethanol]", "note": "C₂H₅O* + H₂ → EtOH + H*. In r²SCAN+rVV10 its products lie 0.62 eV above that top, which can matter more to its rate. In r²SCAN+rVV10 that rate is 10^-9.0 s⁻¹.", "r²SCAN+rVV10": 2.29, "rev-vdW-DF2": 2.23, "optB88-vdW": 2.37, "HSE06-D3(BJ)": 2.18, "ωB97M-V": 2.26}, {"member": "Hacac [acetylacetone (enol)]", "note": "C₅H₇O₂* + H₂ → Hacac + H*. The path rises to its products with no saddle. Another proposed path, which might be lower, came to nothing in DFT. In r²SCAN+rVV10 that rate is 10^-15.7 s⁻¹. The layer is crowded, in that its weakest molecule gains 0.4 eV less than a lone one in r²SCAN+rVV10. Any one molecule's loss can relieve that, so a fast loss may only thin the layer.", "r²SCAN+rVV10": 2.99, "rev-vdW-DF2": 2.63, "optB88-vdW": 2.99, "HSE06-D3(BJ)": 2.78, "ωB97M-V": 3.11}, {"member": "Si(nPr)(OMe)₃ [trimethoxy(propyl)silane]", "note": "C₅H₁₃O₃Si* + H₂ → C₅H₁₄O₃Si + H*. Its top is the highest structure on the lowest way through all that DFT's search calculated, and may be no true saddle. Its top has no imaginary vibration among the atoms that were moved, so it's very flat, or needs more of the face to move. In r²SCAN+rVV10 its products lie 1.19 eV above that top, which can matter more to its rate. In r²SCAN+rVV10 that rate is 10^-15.3 s⁻¹. The layer is crowded, in that its weakest molecule gains 0.5 eV less than a lone one in r²SCAN+rVV10. Any one molecule's loss can relieve that, so a fast loss may only thin the layer.", "r²SCAN+rVV10": 2.94, "rev-vdW-DF2": 2.74, "optB88-vdW": 3.09, "HSE06-D3(BJ)": 2.78, "ωB97M-V": 2.96}, {"member": "SiMe₂(NMe₂)₂ [bis(dimethylamino)dimethylsilane]", "note": "C₄H₁₂NOSi* + H₂ → C₄H₁₃NOSi + H*. In r²SCAN+rVV10 its products lie 1.09 eV above that top, which can matter more to its rate. In r²SCAN+rVV10 that rate is 10^-15.7 s⁻¹.", "r²SCAN+rVV10": 2.99, "rev-vdW-DF2": 2.88, "optB88-vdW": 3.14, "HSE06-D3(BJ)": 2.95, "ωB97M-V": 2.89}, {"member": "SiMe₃(NMe₂) [(dimethylamino)trimethylsilane]", "note": "C₃H₉OSi* + H₂ → C₃H₁₀OSi + H*. In r²SCAN+rVV10 its products lie 0.49 eV above that top, which can matter more to its rate. In r²SCAN+rVV10 that rate is 10^-13.2 s⁻¹.", "r²SCAN+rVV10": 2.73, "rev-vdW-DF2": 2.74, "optB88-vdW": 2.8, "HSE06-D3(BJ)": 2.73, "ωB97M-V": 2.82}, {"member": "aniline", "note": "C₆H₆N* + H₂ → aniline + H*. In r²SCAN+rVV10 its products lie 0.58 eV above that top, which can matter more to its rate. In r²SCAN+rVV10 that rate is 10^-7.9 s⁻¹. The layer is crowded, in that its weakest molecule gains 0.5 eV less than a lone one in r²SCAN+rVV10. Any one molecule's loss can relieve that, so a fast loss may only thin the layer.", "r²SCAN+rVV10": 2.18, "rev-vdW-DF2": 2.15, "optB88-vdW": 2.25, "HSE06-D3(BJ)": 2.17, "ωB97M-V": 2.19}, {"member": "hexyne [3-hexyne]", "note": "C₆H₁₁O* + H₂ → C₆H₁₂O + H*. Another proposed path, which might be lower, came to nothing in DFT. In r²SCAN+rVV10 its products lie 0.76 eV above that top, which can matter more to its rate. In r²SCAN+rVV10 that rate is 10^-14.4 s⁻¹. The C₆H₁₂O that leaves is the enol. The ketone wasn't searched, and may leave sooner.", "r²SCAN+rVV10": 2.85, "rev-vdW-DF2": 2.72, "optB88-vdW": 3.04, "HSE06-D3(BJ)": 2.84, "ωB97M-V": 2.82}]}]}